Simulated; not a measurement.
{"formula": "CsPrSiTe4", "space_group": "P2_1/m", "property": "electric field gradients and quadrupole couplings", "method": {"name": "r²SCAN+rVV10", "program": "our DFT code", "known_error": "In our tests on 74 crystals, 83 quadrupole couplings of various elements lay typically 10% from the measured ones, and within 25% four times in five, though small ones can be far off."}, "notes": ["The gradients are for atoms at rest. Vzz is the tensor's principal value of largest size. A coupling is the size of eQVzz/h, for the isotope's tabulated quadrupole moment Q (Stone, IAEA, INDC(NDS)-0833, 2021). A site's number counts its element's sites in the structure's order.", "Spin–orbit coupling is left out, which can move the gradients at and beside Te. In our tests it moved some heavy elements' by next to nothing, and Bi's in Bi₂Se₃ by over half.", "Any hyperfine field from the 4f moments of Pr is left out.", "The remaining notes are on the crystal's structure and ground state.", "Pr is calculated as trivalent, with its 4f electrons held in the core, so their moment and levels are left out. Its PAW file is pslibrary's, regenerated with an added f projector that was set by agreement with VASP.", "The gap in r²SCAN+rVV10 is typically 20 to 30% too narrow, by our tests.", "With spin–orbit coupling a gap in r²SCAN+rVV10 is usually too narrow, so it needn't be nearer the real one than the gap without.", "The ground state's values with spin–orbit coupling are our DFT code's without it, plus the changes that VASP finds in r²SCAN, since our DFT code can't add it with our PAW files that hold 4f electrons in the core."], "caution": "The crystal's structure or ground state is in some doubt; see the notes after the results.", "structure": {"cell": {"a": 7.182, "b": 7.59, "c": 10.286, "beta": 110.02}, "sites": [["Cs", "2e", 0.2454, 0.25, 0.0601], ["Pr", "2e", 0.2321, 0.25, 0.5519], ["Si", "2e", 0.7955, 0.25, 0.6766], ["Te", "2e", 0.5832, 0.25, 0.4267], ["Te", "2e", 0.6053, 0.25, 0.8383], ["Te", "4f", 0.0257, 0.5095, 0.7146]], "relaxed_in": "r²SCAN+rVV10", "starting_structure": "a calculated one from the Alexandria database"}, "values": {"sites": {"Cs": {"Vzz_1e21_V_per_m2": 4.42, "asymmetry": 0.55, "Vzz_axis": "at 62° to its shortest bond (to Te)", "isotope": "133Cs", "quadrupole_coupling_size_MHz": 0.366, "highest_NQR_line_MHz": 0.076}, "Pr": {"Vzz_1e21_V_per_m2": null}, "Si": {"Vzz_1e21_V_per_m2": -0.54, "asymmetry": 0.3}, "Te1": {"Vzz_1e21_V_per_m2": 39.3, "asymmetry": 0.06}, "Te2": {"Vzz_1e21_V_per_m2": 47.1, "asymmetry": 0.31}, "Te3": {"Vzz_1e21_V_per_m2": 39.8, "asymmetry": 0.04}}}, "ground_state": {"method": "r²SCAN+rVV10", "program": "our DFT code", "energy_above_hull_meV_per_atom": 0, "magnetic_order_without_4f_moments": "none"}, "notes_on_the_results": {"notes": ["In 10²¹ V/m², Vzz comes out as −9.03 (asymmetry 0.71) at Pr. That isn't given as a value, since the 4f electrons are frozen as a round shell, which leaves out their own gradient.", "The remaining notes are on the crystal's structure and ground state.", "The ground state's band edges weren't searched for again with spin–orbit coupling, so its gap with that may be too wide."]}, "run_times": {"this_property": ["Our DFT code, r²SCAN+rVV10 single point with electric field gradients (14 atoms, 72 k-points): 16 s on 16 vCPUs (Intel Xeon)."]}}